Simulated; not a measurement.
{"formula": "RuSe", "space_group": "P4/nmm", "property": "Bader charges", "method": {"name": "r²SCAN+rVV10, with Bader's analysis of the density", "program": "our DFT code", "known_error": "In our tests on over 100 crystals, our DFT code's and VASP's mean charges of an element differed by 0.01 e in the median, and by about 0.3 e at most, in perchlorates, where our DFT code's match a calculation with all the electrons."}, "notes": ["A Bader charge is not an oxidation state: in a salt it's usually smaller, and in an alloy it also counts how the atoms share the space.", "Our own script averages the atoms' charges, and gives any maximum of the density on a bond between two like atoms of a non-metal or metalloid to those atoms.", "Electrons between the atoms, as in an electride, count as an atom's unless the density has a maximum there."], "structure": {"origin_choice": 2, "cell": {"a": 3.952, "c": 5.248}, "sites": [["Ru", "2a", 0.75, 0.25, 0], ["Se", "2c", 0.25, 0.25, 0.2614]], "relaxed_in": "r²SCAN+rVV10", "starting_structure": "a calculated one from the Alexandria database"}, "values": {"mean_charges_e": {"Ru": 0.2, "Se": -0.2}, "mean_basin_volumes_Å3": {"Ru": 17.4, "Se": 23.5}}, "ground_state": {"method": "r²SCAN+rVV10", "program": "our DFT code", "energy_above_hull_meV_per_atom": 177, "magnetic_order": "none"}, "run_times": {"this_property": ["Our DFT code, r²SCAN+rVV10 single point with Bader charges (4 atoms, 2,592 k-points): 31 s on 4 vCPUs (Intel Xeon)."]}}